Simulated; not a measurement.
{"material": "R3m NiS(11-20) on P6₃/mmc Ti₃AlC₂(0001)", "family": "joints between two conductors", "design": {"substrate": "Ti3AlC2", "film": "NiS", "fit": 1}, "method": "One abrupt interface between two stoichiometric slabs in vacuum, at 0 K, with the film strained to the substrate. Indices are on the axes of each space group's standard setting. Each crystal was relaxed beforehand in r²SCAN+rVV10 in VASP. The learned potential PET-MAD ranked its faces and endings, and with D3 chose the arrangement, and but for magnetic metals and some other magnets set the film's thinning and inner displacements and each slab's far face, which DFT holds as they are. r²SCAN+rVV10 in our DFT code (PAW, 480 eV, dipole correction) relaxed up to 6 Å on each side of the interface, and the same atoms of each slab alone, for up to three pairs of endings. The values are those of the pair with the highest work of separation less the cost of its two cuts, which is the potential's less what the bare slabs gain in DFT.", "check_against_measurements": {"summary": "The works were compared with published values for 30 pairs. The 6 pairs of solid elements, whose values rest on estimated surface energies, were 0.27 J/m² off (root mean square), but the 24 of a metal on a carbide, nitride or boride, mostly measured as liquid drops and then raised by 28% (the median by which the solid metals' calculated surface energies exceed their liquids' measured surface tensions), were 1.3 J/m² too high on average, and their differences hardly beat predicting none (1.15 against 1.26 J/m²). The work functions of 41 faces, nearly all of elements, were 0.31 eV off, and 0.11 eV too low on average. Works between other compounds, and the distance, are unchecked. About a fifth of the library was added after this comparison: most of its magnets, ordered alloys and semimetals, every crystal of over 24 atoms, and those with Pr, Nd or a noble gas.", "properties": {"work of separation": {"bar": "missed, with an error in a change of 1.18 J/m², against a bar of 0.45 and 1.44 for predicting no change", "least_change_taken_as_resolved": "1.45 J/m²"}, "contact potential": {"bar": "missed, with an error in a change of 0.41 eV, against a bar of 0.30 and 0.82 for predicting no change", "least_change_taken_as_resolved": "0.45 eV"}}}, "warnings": ["Nothing tests how far the two crystals would react in time, or whether this interface could be grown. Other faces, endings or oxygen contents can give very different values."], "caution": "Some of these results are doubtful; see the notes after them.", "substrate": {"formula": "Ti3AlC2", "space_group": "P6_3/mmc", "lattice_lengths_A": [3.067, 3.067, 18.604], "face": "(0001)", "cells_in_the_ending": 1, "outer_planes_before_relaxing": "Ti, C at 1.1 Å, Ti at 2.4 Å", "on_the_relaxed_bare_face": "each element's outermost atom lies at a depth of 0.0 Å for Ti, 1.0 Å for C and 7.0 Å for Al", "bare_work_function_eV": 4.8}, "film": {"formula": "NiS", "space_group": "R3m", "lattice_lengths_A": [9.471, 9.471, 3.118], "face": "(11-20)", "cells_in_the_ending": 1, "outer_planes_before_relaxing": "S, Ni at 0.3 Å, NiS at 1.6 Å, Ni at 2.8 Å", "on_the_relaxed_bare_face": "each element's outermost atom lies at a depth of 0.0 Å for S and 0.5 Å for Ni", "note": "The lattice lengths are the unstrained crystal's, and the bare levels the strained film's.", "bare_work_function_eV": 5.38}, "fit": "3 cells of NiS(11-20) on 6 of Ti₃AlC₂(0001), with [0001] along [11-20], in 48.9 Å² and 126 atoms; the film is strained by −1.6% and −2.9% in the plane and +2.0% along its normal", "values": {"work_of_separation_J_per_m2": 4.09, "shortest_distance_across_A": 2.39, "contact_potential_eV": 0.57}, "standard_errors": {"work_of_separation_J_per_m2": 0.04, "contact_potential_eV": 0.12, "shortest_distance_across_A": 0.01}, "definitions": {"work_of_separation_J_per_m2": "The energy to part the interface into two relaxed slabs, with the film still strained.", "shortest_distance_across_A": "The shortest distance between an atom of the substrate and one of the film.", "contact_potential_eV": "The film's work function less the substrate's, on the bare faces that join.", "standard_errors": "Rough allowances for tied endings, a field in a slab, charge in r²SCAN's bands or a semimetal's gap on the k-mesh. They aren't statistical, and leave out the method's own error."}, "search": ["the learned potential PET-MAD, with D3's dispersion, relaxed 96 placings of 6 pairs of endings, and has a work of separation of 4.61 J/m² for this one", "Ti₃AlC₂ ends, before relaxing and in one cell of its face, in Ti, C at 1.1 Å, Ti at 2.4 Å", "NiS ends, before relaxing and in one cell of its face, in S, Ni at 0.3 Å, NiS at 1.6 Å, Ni at 2.8 Å"], "other_endings": ["in the same DFT with NiS ending in Ni, S at 0.3 Å, S at 1.9 Å, Ni at 2.2 Å, which ranks 0.06 J/m² behind: contact potential +0.82 eV and work of separation 4.01 J/m², with a bare work function of 5.62 eV for NiS and S–Ti nearest across (its joined cell's furthest atom, of Ni, moved 1.20 Å; less sure, for a rearranged bare slab)", "in the same DFT with NiS ending in NiS, Ni at 1.2 Å, S at 1.6 Å, which ranks 0.13 J/m² behind: contact potential +0.54 eV and work of separation 3.99 J/m², with a bare work function of 5.35 eV for NiS and S–Ti nearest across (its joined cell's furthest atom, of S, moved 1.03 Å; less sure, for a rearranged bare slab)", "another pair of endings ties with the first, in this ranking or in the potential's alone, so its values could have come first"], "bonding": "shortest distance across 2.39 Å (S–Ti, the film's atom first); contacts within 1.17 times their covalent radii and 0.7 Å of both atoms' shortest: S–Ti 18.4 per nm² at 2.39–2.65 Å, Ni–Ti 12.3 per nm² at 2.60–3.05 Å", "structure": {"cell_A": [[3.067, 0.0, 0.0], [0.0, 15.936, 0.0], [0.0, 0.0, 44.8]], "symbols": "Al Ti C Ti C Ti Al Ti C Ti C Ti Al Ti C Ti C Ti Al Ti C Ti C Ti Al Ti C Ti C Ti Al Ti C Ti C Ti Al Ti C Ti C Ti Al Ti C Ti C Ti Al Ti C Ti C Ti Al Ti C Ti C Ti Al Ti C Ti C Ti Al Ti C Ti C Ti S Ni Ni S Ni S S Ni Ni S Ni S S Ni Ni S Ni S S Ni Ni S Ni S S Ni Ni S Ni S S Ni Ni S Ni S S Ni Ni S Ni S S Ni Ni S Ni S S Ni Ni S Ni S", "substrate_atoms": 72, "positions_from_the_learned_potential_A": [[0.0, 15.93, 6.78], [3.07, 1.77, 9.02], [1.53, 0.88, 10.11], [3.07, 15.94, 11.39], [0.0, 1.77, 12.68], [1.53, 0.89, 13.75], [0.0, 0.0, 16.04], [1.53, 0.89, 18.32], [3.07, 1.77, 19.38], [3.06, 15.93, 20.67], [1.53, 0.87, 21.93], [0.0, 1.77, 22.99], [1.54, 2.65, 6.78], [1.53, 4.43, 9.02], [3.07, 3.54, 10.11], [1.53, 2.66, 11.39], [1.53, 4.43, 12.68], [0.0, 3.54, 13.75], [1.53, 2.66, 16.04], [0.0, 3.54, 18.32], [1.54, 4.43, 19.39], [1.53, 2.67, 20.66], [0.0, 3.56, 21.99], [1.54, 4.4, 23.09], [0.0, 5.31, 6.78], [3.07, 7.08, 9.02], [1.53, 6.2, 10.11], [3.07, 5.31, 11.39], [3.07, 7.08, 12.68], [1.53, 6.2, 13.75], [3.07, 5.31, 16.04], [1.53, 6.2, 18.32], [0.0, 7.08, 19.39], [0.01, 5.32, 20.7], [1.56, 6.18, 21.97], [0.04, 7.1, 23.08], [1.54, 7.97, 6.78], [1.53, 9.74, 9.02], [3.07, 8.85, 10.11], [1.53, 7.97, 11.39], [1.53, 9.74, 12.68], [3.07, 8.85, 13.75], [1.53, 7.97, 16.04], [3.07, 8.85, 18.32], [1.53, 9.73, 19.38], [1.54, 7.96, 20.68], [0.02, 8.86, 21.97], [1.55, 9.73, 23.03], [0.0, 10.62, 6.78], [3.07, 12.39, 9.02], [1.53, 11.51, 10.11], [3.07, 10.62, 11.39], [3.07, 12.39, 12.68], [1.53, 11.51, 13.75], [3.07, 10.62, 16.04], [1.53, 11.51, 18.32], [3.06, 12.4, 19.38], [3.06, 10.63, 20.68], [1.51, 11.51, 21.93], [3.03, 12.41, 23.06], [1.54, 13.28, 6.78], [1.53, 15.05, 9.02], [3.07, 14.16, 10.11], [1.53, 13.28, 11.39], [1.53, 15.05, 12.68], [3.07, 14.17, 13.75], [1.53, 13.28, 16.04], [3.07, 14.17, 18.32], [1.53, 15.05, 19.38], [1.52, 13.28, 20.67], [3.05, 14.18, 21.97], [1.51, 15.05, 23.06], [2.69, 12.94, 38.02], [0.1, 0.81, 37.46], [1.24, 13.51, 36.3], [1.6, 15.63, 36.36], [0.2, 0.81, 34.98], [2.71, 13.04, 34.69], [0.65, 15.68, 33.09], [2.24, 14.07, 32.74], [2.25, 0.23, 31.46], [0.64, 13.0, 31.46], [2.24, 14.08, 30.19], [0.64, 15.69, 29.83], [2.77, 13.01, 28.28], [0.13, 0.83, 27.92], [1.29, 13.59, 26.84], [1.58, 15.69, 26.61], [0.04, 0.74, 25.36], [1.46, 13.29, 24.69], [1.67, 2.32, 38.02], [2.14, 6.12, 37.46], [0.22, 2.88, 36.3], [0.58, 5.01, 36.36], [2.24, 6.12, 34.98], [1.68, 2.42, 34.69], [2.69, 5.05, 33.09], [1.21, 3.45, 32.74], [1.22, 5.54, 31.46], [2.68, 2.37, 31.46], [1.21, 3.45, 30.19], [2.69, 5.06, 29.82], [1.6, 2.44, 28.25], [2.21, 6.13, 27.92], [0.09, 2.91, 26.75], [0.29, 5.01, 26.4], [1.83, 5.92, 25.25], [1.55, 2.46, 24.78], [0.64, 7.63, 38.02], [1.12, 11.43, 37.46], [2.26, 8.2, 36.3], [2.62, 10.32, 36.36], [1.22, 11.44, 34.98], [0.66, 7.73, 34.69], [1.67, 10.37, 33.09], [0.19, 8.76, 32.74], [0.2, 10.86, 31.46], [1.66, 7.68, 31.46], [0.19, 8.76, 30.19], [1.68, 10.37, 29.82], [0.63, 7.7, 28.27], [1.29, 11.4, 27.87], [2.24, 8.27, 26.83], [2.78, 10.35, 26.53], [1.24, 11.22, 25.28], [1.58, 8.03, 24.73]], "relaxed_positions_A": [[0.0, 15.93, 6.78], [3.07, 1.77, 9.02], [1.53, 0.88, 10.11], [3.07, 15.94, 11.39], [0.0, 1.77, 12.68], [1.53, 0.89, 13.75], [0.0, 0.0, 16.04], [1.53, 0.89, 18.32], [3.07, 1.77, 19.39], [3.06, 15.93, 20.68], [1.53, 0.88, 21.93], [0.0, 1.76, 22.98], [1.54, 2.65, 6.78], [1.53, 4.43, 9.02], [3.07, 3.54, 10.11], [1.53, 2.66, 11.39], [1.53, 4.43, 12.68], [0.0, 3.54, 13.75], [1.53, 2.66, 16.04], [0.0, 3.54, 18.32], [1.54, 4.43, 19.4], [1.53, 2.67, 20.66], [0.0, 3.56, 21.99], [1.54, 4.4, 23.09], [0.0, 5.31, 6.78], [3.07, 7.08, 9.02], [1.53, 6.2, 10.11], [3.07, 5.31, 11.39], [3.07, 7.08, 12.68], [1.53, 6.2, 13.75], [3.07, 5.31, 16.04], [1.53, 6.2, 18.32], [0.0, 7.08, 19.4], [0.01, 5.32, 20.7], [1.55, 6.18, 21.98], [0.03, 7.1, 23.07], [1.54, 7.97, 6.78], [1.53, 9.74, 9.02], [3.07, 8.85, 10.11], [1.53, 7.97, 11.39], [1.53, 9.74, 12.68], [3.07, 8.85, 13.75], [1.53, 7.97, 16.04], [3.07, 8.85, 18.32], [1.53, 9.74, 19.39], [1.54, 7.96, 20.68], [0.01, 8.86, 21.97], [1.54, 9.74, 23.04], [0.0, 10.62, 6.78], [3.07, 12.39, 9.02], [1.53, 11.51, 10.11], [3.07, 10.62, 11.39], [3.07, 12.39, 12.68], [1.53, 11.51, 13.75], [3.07, 10.62, 16.04], [1.53, 11.51, 18.32], [3.06, 12.4, 19.39], [3.06, 10.63, 20.68], [1.52, 11.51, 21.95], [3.03, 12.41, 23.06], [1.54, 13.28, 6.78], [1.53, 15.05, 9.02], [3.07, 14.16, 10.11], [1.53, 13.28, 11.39], [1.53, 15.05, 12.68], [3.07, 14.17, 13.75], [1.53, 13.28, 16.04], [3.07, 14.17, 18.32], [1.53, 15.05, 19.39], [1.52, 13.28, 20.68], [3.05, 14.18, 21.99], [1.52, 15.07, 23.08], [2.75, 12.91, 38.05], [0.16, 0.78, 37.5], [1.3, 13.48, 36.33], [1.66, 15.61, 36.4], [0.26, 0.78, 35.01], [2.76, 13.01, 34.72], [0.71, 15.65, 33.13], [2.29, 14.04, 32.77], [2.3, 0.2, 31.5], [0.7, 12.97, 31.49], [2.29, 14.05, 30.22], [0.69, 15.66, 29.86], [2.78, 13.01, 28.29], [0.14, 0.81, 27.95], [1.3, 13.58, 26.87], [1.58, 15.68, 26.62], [0.04, 0.78, 25.39], [1.46, 13.27, 24.71], [1.72, 2.29, 38.05], [2.2, 6.09, 37.5], [0.27, 2.85, 36.33], [0.63, 4.98, 36.4], [2.3, 6.09, 35.01], [1.74, 2.39, 34.72], [2.75, 5.02, 33.13], [1.27, 3.42, 32.77], [1.28, 5.52, 31.5], [2.74, 2.34, 31.49], [1.27, 3.42, 30.22], [2.76, 5.03, 29.86], [1.6, 2.43, 28.28], [2.27, 6.1, 27.97], [0.08, 2.9, 26.8], [0.2, 4.97, 26.36], [1.75, 5.95, 25.3], [1.55, 2.4, 24.82], [0.7, 7.6, 38.05], [1.18, 11.4, 37.5], [2.32, 8.17, 36.33], [2.68, 10.29, 36.4], [1.28, 11.41, 35.01], [0.72, 7.7, 34.72], [1.73, 10.34, 33.13], [0.25, 8.73, 32.77], [0.26, 10.83, 31.5], [1.72, 7.65, 31.49], [0.25, 8.74, 30.22], [1.73, 10.34, 29.85], [0.69, 7.68, 28.29], [1.31, 11.4, 27.91], [2.25, 8.23, 26.87], [2.79, 10.32, 26.59], [1.27, 11.22, 25.34], [1.6, 8.03, 24.74]], "largest_force_eV_per_A": 0.037}, "notes_on_the_results": {"warnings": ["The joined cell has rearranged, moving an atom of S in NiS by 1.8 Å, and another search could end elsewhere.", "The crystals have begun to react or mix, and the values include that. These atoms have lost at least half of their shortest bonds to their own crystal, and are bonded to the other: 2 S of NiS (from Ni to Ti)."]}, "run_times": ["structure search with the learned potential PET-MAD and D3 (126 atoms): 444 s on 16 vCPUs (AMD EPYC).", "r²SCAN+rVV10 relaxation of a slab in our DFT code, 7 runs (54 to 126 atoms): 119 to 778 s each on 16 vCPUs (Intel Xeon).", "r²SCAN+rVV10 single point of a slab in our DFT code, 7 runs (54 to 126 atoms): 39 to 222 s each on 16 vCPUs (Intel Xeon)."]}